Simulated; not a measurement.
{"formula": "FePdAu", "space_group": "I4mm", "property": "Mössbauer parameters", "of": {"nucleus": "197Au"}, "method": {"name": "r²SCAN", "program": "dft", "known_error": "Those of linear gold(I) were 11 to 38% too small, and those of square-planar gold(III) up to 1.9 mm/s off, most of all where the measured one is near zero. These runs use the DFT code's usual PAW data, as the ground state did."}, "notes": ["The hyperfine field rests on the calculated magnetic order, leaves out its orbital and dipolar parts, which can be as large, and isn't given as a value. It has hardly been tested at this nucleus, and may be several times off.", "Spin–orbit coupling is left out, which can move the gradients at and beside Au. In our tests it moved some heavy elements' by next to nothing, and Bi's in Bi₂Se₃ by over half.", "The gradients are those of the magnetic state, whose order, uneven filling of the orbitals or slight distortion can give a site a gradient or an asymmetry that the structure's symmetry forbids.", "The remaining notes are on the crystal's structure and ground state.", "r²SCAN puts the magnetic metals Cr, Fe and Co too low in energy beside many of their compounds, so one that has been made can seem unstable, most of all where that element is among its competing phases.", "r²SCAN can give a metal moments that are too large, or that the real one lacks, and can choose the wrong order."], "caution": "The crystal's structure or ground state is in some doubt; see the notes after the results.", "values": {"sites": {"Au": {"isomer_shift_mm_per_s": null, "quadrupole_splitting_mm_per_s": 0.37, "Vzz_1e21_V_per_m2": 3.46, "asymmetry": 0, "Vzz_axis": "along c", "contact_hyperfine_field_T": null}}}, "structure": {"cell": {"a": 2.796, "c": 11.52}, "sites": [["Fe", "2a", 0, 0, 0], ["Pd", "2a", 0, 0, 0.349], ["Au", "2a", 0, 0, 0.665]], "relaxed_in": "r²SCAN", "starting_structure": "a calculated one from the Alexandria database"}, "ground_state": {"method": "r²SCAN", "program": "dft", "energy_above_hull_meV_per_atom": 44, "magnetic_order": "ferromagnetic", "kind_of_order_is_decided_in_this_method": false}, "notes_on_the_results": {"notes": ["The parameters are for atoms at rest. Velocities are for the γ ray of 77.3 keV. The splitting has the sign of eQVzz, for the ground level's tabulated quadrupole moment Q of +547 mb (Stone, IAEA, INDC(NDS)-0833, 2021).", "At Au the isomer shift comes out as +1.97 mm/s.", "At Au the calculation gives a contact hyperfine field of −122.2 T, counted as positive along the crystal's net spin moment.", "By Löwdin's projections in the DFT code, Au's d orbitals hold 9.70 electrons, and dxy + dx²−y² − (dxz + dyz)/2 − dz² is +0.01, with z along the axis of Vzz. These counts move charge from anions to cations, so they compare only between sites with like neighbours, and to about 0.03 electron. A positive imbalance makes Vzz more positive, but uneven p orbitals, which aren't counted, often outweigh it.", "The isomer shift is against a source in Pt, from the density at the nucleus by a straight line that is fitted to the measured shifts of 12 sites. It misses those by nearly a fifth of their range, so the shift isn't given as a value.", "The remaining notes are on the crystal's structure and ground state.", "The magnetic order is undecided, since the lowest states are too close to rank with confidence."]}, "run_times": {"this_property": ["r²SCAN single point with electric field gradients (3 atoms, 21,952 k-points, spin-polarised): 43 s on 16 vCPUs (AMD EPYC).", "r²SCAN single point with electric field gradients on a coarser k-mesh as a check (3 atoms, 8,575 k-points, spin-polarised): 1.8 min on 4 vCPUs (Intel Xeon).", "r²SCAN single point (3 atoms, 4,608 k-points, spin-polarised): 95 s on 4 vCPUs (AMD EPYC).", "Together these used 25 vCPU-minutes."]}}